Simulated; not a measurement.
{"formula": "Cs4Au2O", "space_group": "C2/m", "property": "orbital make-up of the electronic states", "method": {"name": "r²SCAN, with Löwdin's projections of the states", "program": "our DFT code", "known_error": "In our tests on 61 crystals, our DFT code and VASP agreed within 0.05 eV on a centre and 1 point on a share nine times in ten, but another choice of orbitals often changes a share by 10 to 60% of itself, and typically moves a centre by 0.1 eV, or by 0.3 for an early metal's d and 0.7 for a metal's p."}, "notes": ["Our DFT code projects the states on free atoms' orbitals, made orthogonal by Löwdin's method, and our own script averages over energy, so counts and shares are approximate.", "A shell's centre is the mean energy of the middle 80% of its filled states, over all its element's atoms, and its marks are the means around their 10% and 90% points. Its count includes its share of the bonds, so a formally empty shell has one too.", "What a shell has below the lowest energy that is counted, as in the 2s bands of N, O and F, is left out, so its count can be short.", "Energies are from the valence-band top, and states are counted down to −12 eV, or −17 for Cs 5p. A shell may have gaps between its marks, so its centre is a mean and needn't be a level. Weight in a distant band can pull a mark far out, and the centre too.", "The shares of the highest filled and the lowest empty state are means over any states that are degenerate with them. Those within 0.3 eV can differ, since a flatter band nearby can outweigh that state.", "The empty d shell of Cs isn't projected on, so the other atoms' shares take in part of that weight.", "These states are calculated without spin–orbit coupling, which would split Au 5d and Cs 5p.", "The remaining notes are on the crystal's structure and ground state.", "In an intermetallic compound, boride, carbide or silicide of a transition metal, the gap in r²SCAN can be too wide as well as too narrow."], "caution": "Some of these results are doubtful; see the notes after them.", "values": {"filled_shells": {"Cs 5p": {"electrons_per_atom": 5.9, "centre_eV": -8.89, "lower_mark_eV": -9.5, "upper_mark_eV": -8.3}, "Au 5d": {"electrons_per_atom": 10.0, "centre_eV": -2.76, "lower_mark_eV": -2.9, "upper_mark_eV": -2.6}, "O 2p": {"electrons_per_atom": 5.4, "centre_eV": -0.25, "lower_mark_eV": -0.6, "upper_mark_eV": -0.1}}, "shares_within_0.3_eV_of_the_valence_band_top_percent": {"O 2p": 87, "the rest": 12}, "shares_within_0.3_eV_of_the_conduction_band_bottom_percent": {"O 2p": 1, "the rest": 99}, "shares_of_the_highest_filled_state_percent": {"O 2p": 90, "the rest": 10}, "shares_of_the_lowest_empty_state_percent": {"the rest": 100}}, "structure": {"cell": {"a": 13.925, "b": 4.473, "c": 9.512, "beta": 115.53}, "sites": [["Cs", "4i", 0.0606, 0, 0.3273], ["Cs", "4i", 0.3536, 0, 0.9532], ["Au", "4i", 0.3493, 0, 0.3375], ["O", "2a", 0, 0, 0]], "relaxed_in": "r²SCAN", "starting_structure": "a calculated one from the Alexandria database"}, "ground_state": {"method": "r²SCAN", "program": "our DFT code", "energy_above_hull_meV_per_atom": 38, "magnetic_order": "none"}, "notes_on_the_results": {"notes": ["The highest energy at which Cs 5p holds most of the states is −8.13 eV, and the next band begins 5.15 eV above that.", "The rest of the states lies in shells that aren't named, such as most elements' outer s, or in no orbital, as between the atoms. At the conduction-band bottom it is so large that the named shells are a poor description. Most metals' empty p shells aren't projected on, so their neighbours' counts and shares take in part of that weight."]}, "run_times": {"this_property": ["Our DFT code, r²SCAN single point with density of states (7 atoms, 6×6×6 k-mesh, 14×14×14 k-mesh for the density of states): 26 s on 16 vCPUs (AMD EPYC)."]}}